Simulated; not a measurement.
{"reaction": "SnCl3(NHMe) → SnHCl3 + HN=CH2", "what": "β-Hydride elimination from NHMe in trichloro(methylamido)tin, in the gas", "ligands": {"NHMe": "methylamido"}, "about": "Each species is calculated as one uncharged molecule in vacuum, in its lowest form found, whatever its form in a real solid, liquid or vapour. Molecules are chosen to fill series, and some have never been made.", "series": ["β-Hydride elimination from NHMe in MCl3(NHMe), in the gas", "β-Hydride elimination from X in SnCl3X, in the gas", "β-Hydride elimination from NHMe in Sn(NHMe)Z3, in the gas"], "method": {"program": "The DFT code, in Gaussian basis sets, with all electrons and scalar relativity (X2C).", "structures": "Shapes, conformers and spins were searched with the learned potential OrbMol-v2. The lowest few of each spin were then relaxed in PBE0-D3(BJ), which also gave the harmonic vibrations. That used x2c-TZVPPall on C and H, and the energies' basis on other atoms.", "energies": "Single points on those structures, each with a search for lower electronic states, in x2c-TZVPPall (quadruple zeta from K on) with added diffuse functions, and with no counterpoise correction. Open shells are unrestricted, and so is a singlet where that lowers it. Each species has the spin that is lowest in ωB97M-V, which is the main method. ωB97M(2) is a double hybrid.", "CCSD(T)": "On restricted Hartree–Fock orbitals, in x2c-TZVPPall, plus MP2's change on going to x2c-QZVPPall with added diffuse functions. Hf to Hg instead have cc-pwCVTZ-PP and cc-pwCVQZ-PP, with core potentials. The valence is correlated, with any shells just under it, and the rest is frozen. It isn't extrapolated to a complete basis.", "thermal_terms": "An ideal gas at 1 bar, of rigid rotors with PBE0-D3(BJ)'s unscaled harmonic vibrations. The entropy of modes under about 100 cm⁻¹ is damped by Grimme's formula. Only one conformer counts, so entropies and free energies of floppy molecules are rough. All the methods share these terms, and the spin–orbit shift.", "charges_and_bond_orders": "Intrinsic charges and spin populations come from the DFT code's own form of intrinsic atomic orbitals, and bond orders are Wiberg–Mayer indices in similar orbitals.", "spin_orbit_coupling": "Its shift is that of self-consistent two-component PBE0, in a triple-zeta basis with spin–orbit core potentials on heavy atoms. A light degenerate radical has its first-order lowering instead, and a free F, Cl or Br atom has its hydride's shift plus that lowering (an atom's from the DFT code's built-in PBE atom)."}, "check_against_measurements": "This kind of step is unchecked, as the check had no such case. On 16 measured enthalpies of reductive elimination (of H2, CH4, SiH4 or a halogen, mostly from groups 13 and 14), ωB97M-V is off by a mean of 11 kJ/mol (3.7%), and passes the marks that were set beforehand.", "check_of_the_search": "Of 139 random reactions that were searched again, with 2.5 times the effort and other random starts, 0 of 263 species and 2 of 32 saddles came out over 4 kJ/mol lower. The largest fall in a barrier was 41 kJ/mol (13%). The reaction enthalpies moved by a mean of 0.1 kJ/mol (0.04%). That leaves out 1 whose repeat hadn't ended.", "products_less_reactants": {"enthalpy_at_298_K_kJ_per_mol": {"ωB97M-V": 108.9, "PBE0-D3(BJ)": 121.0, "r²SCAN-D4": 117.6, "ωB97M(2)": 113.0, "CCSD(T)": 109.0}, "agreement": "The 5 values agree on its sign. They span 12 kJ/mol, or 11% of ωB97M-V's.", "its_parts_kJ_per_mol": {"ωB97M-V electronic energy": 126.6, "spin–orbit shift": -0.1, "PBE0-D3(BJ) zero-point energy": -18.6, "heating to 298 K": 1.0}, "PBE0-D3(BJ)_entropy_at_298_K_J_per_mol_K": 146, "ωB97M-V_Gibbs_energy_at_1_bar_kJ_per_mol": {"298 K": 65, "500 K": 34, "700 K": 3}, "D3(BJ)_dispersion's_part_of_PBE0's_value_kJ_per_mol": 9.8}, "barrier": {"path": "One step, in the reactant's spin, in which a hydrogen moves from the ligand's β carbon to the centre, through a four-membered ring. No other mechanism was searched, and one may be faster.", "search": "It's the lowest found in 16 tries with the learned potential OrbMol-v2, refined in PBE0-D3(BJ). It was followed downhill to both sides in PBE0-D3(BJ) too.", "check_against_measurements": "This reaction counts as unchecked, as the check had too few cases like it. A check on 9 measured activation energies (of β-hydride elimination from alkyls of B, Al and Ga, and of the decay of SiH4, Si2H6 and GeH4) missed its marks, as only 5 gave a saddle in PBE0. With ωB97M-V added for such saddles, 9 of the same cases give one, and ωB97M-V is off by a mean of 10 kJ/mol (6.3%), and most on Si2H6, whose saddle lies under its products. Its changes between like molecules are 83% off, and too few are clear for a verdict.", "from_the_separate_reactants_to_the_saddle_without_tunnelling": {"enthalpy_at_298_K_kJ_per_mol": {"ωB97M-V": 254.0, "PBE0-D3(BJ)": 248.0, "r²SCAN-D4": 234.6, "ωB97M(2)": 259.2, "CCSD(T)": 258.8}, "agreement": "The 5 values agree on its sign. They span 25 kJ/mol, or 10% of ωB97M-V's.", "its_parts_kJ_per_mol": {"ωB97M-V electronic energy": 270.1, "spin–orbit shift": 0.1, "PBE0-D3(BJ) zero-point energy": -14.3, "heating to 298 K": -1.9}, "PBE0-D3(BJ)_entropy_at_298_K_J_per_mol_K": -15, "ωB97M-V_Gibbs_energy_at_1_bar_kJ_per_mol": {"298 K": 258, "500 K": 261, "700 K": 263}, "D3(BJ)_dispersion's_part_of_PBE0's_value_kJ_per_mol": -1.8}, "saddle_in_PBE0-D3(BJ)": {"imaginary_wavenumber_cm⁻¹": 815, "breaking": [{"bond": "C–H", "length_Å": 1.798, "order": 0.25}, {"bond": "Sn–N", "length_Å": 2.162, "order": 0.48}], "forming": [{"bond": "Sn–H", "length_Å": 1.884, "order": 0.48}], "moving_hydrogen's_intrinsic_charge_e": -0.19, "centre's_intrinsic_charge_e": 1.28, "atoms_Å": "Sn 0.000 0.000 0.000; Cl -0.119 1.971 -1.250; Cl -0.448 1.008 2.059; Cl 1.794 -0.939 -1.177; C -1.531 -2.063 -0.122; N -1.876 -0.886 -0.610; H -0.764 -2.631 -0.639; H -2.172 -2.633 0.550; H -0.136 -1.634 0.928; H -2.698 -0.475 -0.186"}}, "rates": {"method": "Transition-state theory for this one path, with no tunnelling or recrossing. It's capped where the step or its reverse would outrun the collisions of hard spheres 5 Å across. It's the forward rate alone, in the high-pressure limit, so a small molecule at a reactor's pressure can be far slower, and a surface far faster. The rates aren't checked against measurements, and an error of 10 kJ/mol changes one 8-fold at 300 °C. The methods share their entropies, whose error can be tenfold too, and isn't in the spread.", "200 °C": {"log10_of_the_rate_per_s": {"ωB97M-V": -15.8, "PBE0-D3(BJ)": -15.1, "r²SCAN-D4": -13.6, "ωB97M(2)": -16.3, "CCSD(T)": -16.3}, "spread_across_methods_in_powers_of_ten": 2.7, "in_ωB97M-V": {"set_by": "the saddle", "ΔH_kJ_per_mol": 253, "log10_of_the_prefactor_of_exp(−ΔH/RT)_per_s": 12.2}}, "300 °C": {"log10_of_the_rate_per_s": {"ωB97M-V": -10.8, "PBE0-D3(BJ)": -10.2, "r²SCAN-D4": -9.0, "ωB97M(2)": -11.2, "CCSD(T)": -11.2}, "spread_across_methods_in_powers_of_ten": 2.2, "in_ωB97M-V": {"set_by": "the saddle", "ΔH_kJ_per_mol": 253, "log10_of_the_prefactor_of_exp(−ΔH/RT)_per_s": 12.3}}, "400 °C": {"log10_of_the_rate_per_s": {"ωB97M-V": -7.2, "PBE0-D3(BJ)": -6.8, "r²SCAN-D4": -5.7, "ωB97M(2)": -7.6, "CCSD(T)": -7.6}, "spread_across_methods_in_powers_of_ten": 1.9, "in_ωB97M-V": {"set_by": "the saddle", "ΔH_kJ_per_mol": 253, "log10_of_the_prefactor_of_exp(−ΔH/RT)_per_s": 12.4}}}, "species": [{"species": "SnCl3(NHMe)", "name": "trichloro(methylamido)tin", "formula": "CH4Cl3NSn", "spin": "singlet", "starts_relaxed": {"by the learned potential": 16, "by DFT, until clearly higher": 2}, "in_PBE0-D3(BJ)": {"bonds_to_the_centre": [{"ligand": "Cl", "count": 2, "distances_Å": {"Sn–Cl": 2.299}, "bond_order": 0.85, "relaxed_force_constant_N_per_m": 242, "ligand's_intrinsic_charge_e": -0.35}, {"ligand": "Cl", "count": 1, "distances_Å": {"Sn–Cl": 2.316}, "bond_order": 0.8, "relaxed_force_constant_N_per_m": 224, "ligand's_intrinsic_charge_e": -0.37}, {"ligand": "NHMe", "count": 1, "distances_Å": {"Sn–N": 1.993}, "bond_order": 0.85, "relaxed_force_constant_N_per_m": 277, "ligand's_intrinsic_charge_e": -0.29}], "angles_degrees": {"Cl–Sn–Cl": [106, 108, 110], "Cl–Sn–N": [108, 109, 115]}, "centre's_charge_e": {"intrinsic": 1.36, "Bader": 2.09}, "dipole_moment_D": 2.81, "highest_filled_level_eV": -7.75, "orbital_gap_eV": 5.37, "zero_point_energy_kJ_per_mol": 151.3, "entropy_at_298_K_J_per_mol_K": 425, "strongest_harmonic_infrared_bands_[cm⁻¹,km/mol]": [[385, 61], [396, 71], [497, 78], [1108, 67], [3020, 55]], "atoms_Å": "Sn 0.000 0.000 0.000; Cl -0.475 1.957 -1.108; Cl 0.638 0.525 2.164; Cl 1.801 -1.054 -0.967; C -1.545 -2.479 0.582; N -1.579 -1.210 -0.136; H -0.626 -3.012 0.336; H -2.377 -3.101 0.244; H -1.606 -2.386 1.671; H -2.443 -0.706 0.016"}}, {"species": "SnHCl3", "name": "trichlorohydridotin", "formula": "HCl3Sn", "spin": "singlet", "starts_relaxed": {"by the learned potential": 16, "by DFT, until clearly higher": 3}, "in_PBE0-D3(BJ)": {"bonds_to_the_centre": [{"ligand": "H", "count": 1, "distances_Å": {"Sn–H": 1.694}, "bond_order": 0.86, "relaxed_force_constant_N_per_m": 234, "ligand's_intrinsic_charge_e": -0.12}, {"ligand": "Cl", "count": 3, "distances_Å": {"Sn–Cl": 2.302}, "bond_order": 0.85, "relaxed_force_constant_N_per_m": 241, "ligand's_intrinsic_charge_e": -0.35}], "angles_degrees": {"Cl–Sn–Cl": [107], "Cl–Sn–H": [112]}, "centre's_charge_e": {"intrinsic": 1.18, "Bader": 1.91}, "dipole_moment_D": 2.01, "highest_filled_level_eV": -9.43, "orbital_gap_eV": 7.14, "zero_point_energy_kJ_per_mol": 27.5, "entropy_at_298_K_J_per_mol_K": 344, "strongest_harmonic_infrared_bands_[cm⁻¹,km/mol]": [[130, 10], [379, 12], [391, 166], [550, 106], [1995, 54]], "atoms_Å": "Sn 0.000 0.000 0.000; H 0.403 -1.642 0.093; Cl 0.072 0.768 -2.169; Cl 1.448 1.296 1.235; Cl -2.123 0.397 0.797"}}, {"species": "HN=CH2", "name": "methanimine", "formula": "CH3N", "smiles": "C=N", "spin": "singlet"}], "run_times": ["search over shapes, conformers and spins, with the learned potential OrbMol-v2, 3 runs (5 to 10 atoms): 15 to 40 s each on 4 vCPUs (AMD EPYC).", "PBE0-D3(BJ) relaxations and vibrations, in the DFT code, 3 runs (5 to 10 atoms): 31 to 425 s each on 4 vCPUs (AMD EPYC).", "single points in four functionals, with PBE0's charges and bond orders, in the DFT code, 4 runs (5 to 10 atoms): 21 to 161 s each on 4 vCPUs (AMD EPYC).", "PBE0 single points without and with spin–orbit coupling, in the DFT code, 4 runs (5 to 10 atoms): 6 to 21 s each on 4 vCPUs (AMD EPYC).", "CCSD(T) in a triple-zeta basis, and MP2 in a quadruple-zeta one, in the DFT code, 2 runs (10 atoms): 68 to 97 s each on 16 vCPUs (AMD EPYC).", "CCSD(T) in a triple-zeta basis, and MP2 in a quadruple-zeta one, in the DFT code (5 atoms): 21 s on 8 vCPUs (AMD EPYC).", "CCSD(T) in a triple-zeta basis, and MP2 in a quadruple-zeta one, in the DFT code (5 atoms): 10 s on 4 vCPUs (AMD EPYC).", "search for the saddle point, with the learned potential OrbMol-v2 (10 atoms): 138 s on 4 vCPUs (AMD EPYC).", "PBE0-D3(BJ) saddle search and vibrations, in the DFT code (10 atoms): 735 s on 4 vCPUs (AMD EPYC)."]}